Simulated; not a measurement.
{"formula": "YAgGa2", "space_group": "Cmcm", "property": "plasma frequency and Fermi velocity", "method": {"name": "r²SCAN", "program": "The DFT code and BoltzTraP2 26.3.1", "known_error": "In our tests on 28 metals, its plasma frequencies missed the measured ones by 13% in the median and were mostly too high, most of all in the magnets Fe and FeSn, at 1.7 and 2.6 times the measured."}, "notes": ["BoltzTraP2 interpolated the bands from 561 irreducible k-points. The sums over the Fermi surface are at 300 K, without spin–orbit coupling. The plasma frequency is Drude's, unscreened. All electrons are taken to have one mean free path λ, which isn't calculated. Correlations that make electrons heavier are left out."], "caution": "The crystal's structure or ground state is in some doubt; see the notes after the results.", "structure": {"cell": {"a": 4.515, "b": 10.4, "c": 6.589}, "sites": [["Y", "4c", 0, 0.0943, 0.25], ["Ag", "4c", 0, 0.7989, 0.25], ["Ga", "8f", 0, 0.3833, 0.0534]], "relaxed_in": "r²SCAN", "starting_structure": "a calculated one from the Alexandria database"}, "values": {"plasma_frequency_eV": 4.28, "rms_fermi_velocity_1e5_m_per_s": 6.21, "resistivity_times_mean_free_path_1e-16_ohm_m2": 17.8, "lowest_plasma_frequency_eV": 3.91, "highest_plasma_frequency_eV": 4.71, "resistivity_times_mean_free_path_along_best_axis_1e-16_ohm_m2": 15.2, "resistivity_times_mean_free_path_along_worst_axis_1e-16_ohm_m2": 21.4}, "ground_state": {"method": "r²SCAN", "program": "dft", "energy_above_hull_meV_per_atom": 62, "magnetic_order": "none"}, "notes_on_the_results": {"notes": ["The plasma frequency is 4.71 eV along b, 4.17 along c and 3.91 along a, with a root mean square of 4.28. On their own k-mesh, these sums have 0.35 states per eV and atom at the Fermi level.", "The resistivity times λ is 15.2 × 10⁻¹⁶ Ω m² along b, 17.8 along c and 21.4 along a, with a harmonic mean of 17.8.", "The remaining notes are on the crystal's structure and ground state.", "Another structure of this formula, one built by analogy with a form of TbAgGa₂, in space group Pnma, lies 41 meV per atom below the crystal."]}, "run_times": {"this_property": ["r²SCAN single point with band energies (8 atoms, 300 k-points, bands at 90 k-points): 20 s on 4 vCPUs (Intel Xeon).", "r²SCAN single point with band energies, 4 runs (8 atoms, 300 k-points): from 8 s (bands at 561 k-points) to 14 s (bands at 240 k-points) on 16 vCPUs, summing to 45 s.", "BoltzTraP2, band interpolation and Boltzmann transport, 3 runs (8 atoms, 6 bands): from 6 s (90 irreducible k-points) to 10 s (561 irreducible k-points) on 4 vCPUs (AMD EPYC), summing to 22 s.", "Together these used 15 vCPU-minutes."]}}